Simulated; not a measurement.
{"formula": "SmTiGe", "space_group": "P4/nmm", "property": "electric field gradients and quadrupole couplings", "method": {"name": "r²SCAN", "program": "our DFT code", "known_error": "In our tests on 74 crystals, none a known magnet or with a U, 83 quadrupole couplings lay typically 10% from the measured ones, but small ones can be far off, and in four salts with nearly degenerate d orbitals Fe's Mössbauer splittings were mostly 1.6 to 3 times too large."}, "notes": ["The gradients are for atoms at rest. Vzz is the tensor's principal value of largest size. A coupling is the size of eQVzz/h, for the isotope's tabulated quadrupole moment Q (Stone, IAEA, INDC(NDS)-0833, 2021).", "The gradients are those of the magnetic state, whose order, uneven filling of the orbitals or slight distortion can give a site a gradient or an asymmetry that the structure's symmetry forbids. Where it makes a site's atoms differ, the largest is given. An NQR line leaves out the hyperfine field of that order, which would split it.", "In our tests on five metals of lanthanides with 4f in the core, each relaxed in both codes, our DFT code's and VASP's gradients at atoms other than the lanthanide and Pt differed by up to a quarter, and small ones and their asymmetries by more.", "Any hyperfine field from the 4f moments of Sm is left out.", "The remaining notes are on the crystal's structure and ground state.", "A real form can lie above another if it is made at high pressure or temperature. DFT can also misrank two forms, as r²SCAN puts rutile above anatase, and hcp Co above bcc.", "Sm is calculated as trivalent, with its 4f electrons held in the core, so their moment and levels are left out. Its PAW file is pslibrary's, regenerated with an added f projector that was set by agreement with VASP.", "r²SCAN can give a metal moments that are too large, or that the real one lacks, and can choose the wrong order."], "caution": "Some of these results are doubtful; see the notes after them.", "values": {"sites": {"Sm": {"Vzz_1e21_V_per_m2": null}, "Ti": {"Vzz_1e21_V_per_m2": -0.51, "asymmetry": 0.0, "Vzz_axis": "along c", "isotope": "49Ti", "quadrupole_coupling_size_MHz": 3.05, "highest_NQR_line_MHz": 0.654}, "Ge": {"Vzz_1e21_V_per_m2": 2.05, "asymmetry": 0.0, "isotope": "73Ge", "quadrupole_coupling_size_MHz": 9.73, "highest_NQR_line_MHz": 1.62}}}, "structure": {"origin_choice": 2, "cell": {"a": 4.078, "c": 7.938}, "sites": [["Sm", "2c", 0.25, 0.25, 0.3498], ["Ti", "2a", 0.75, 0.25, 0], ["Ge", "2c", 0.25, 0.25, 0.7703]], "relaxed_in": "r²SCAN", "starting_structure": "a calculated one from the Materials Project"}, "ground_state": {"method": "r²SCAN", "program": "our DFT code", "energy_above_hull_meV_per_atom": 8, "magnetic_order_without_4f_moments": "ferromagnetic"}, "notes_on_the_results": {"notes": ["In 10²¹ V/m², Vzz comes out as −3.12 (asymmetry 0.00) at Sm. That isn't given as a value, since the 4f electrons are frozen as a round shell, which leaves out their own gradient.", "At Ge, a coarser mesh of k-points may change the gradient by up to a quarter, or by 0.04 × 10²¹ V/m² where it is small.", "The remaining notes are on the crystal's structure and ground state.", "The crystal lies 8 meV per atom above another structure of this formula, a measured one (COD 1521590) in space group I4/mmm.", "A non-collinear magnetic order, of which none was calculated, is likely to be lower."]}, "run_times": {"this_property": ["Our DFT code, r²SCAN single point with electric field gradients, 2 runs (6 atoms, spin-polarised): 30 s (1,440 k-points) and 42 s (2,800 k-points) on 16 vCPUs (AMD EPYC)."]}}